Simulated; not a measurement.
{"formula": "C11H7BF9N3", "space_group": "P2_1", "property": "effective masses", "method": {"name": "r²SCAN+rVV10 without spin–orbit coupling or phonons, as the bare bands' conductivity masses, averaged over each edge's carriers at 300 K", "program": "The DFT code and BoltzTraP2 26.3.1"}, "notes": ["A carrier's mass is the harmonic mean over directions.", "The distance to the next band is the least at one k-point, among the states within 0.1 eV of the edge.", "A density-of-states mass gives the effective density of states at 300 K, and can lie under the conductivity mass where a band isn't parabolic.", "Values are capped at 50 mₑ. A heavier mass is only rough, and the interpolation's noise can make it far too light.", "Coordinates of k are in the reciprocal axes of the conventional cell.", "The remaining notes are on the crystal's structure and ground state.", "In a crystal of molecules, the gap in r²SCAN+rVV10 was typically 35 to 45% narrower than by G₀W₀ in our tests."], "caution": "Some of these results are doubtful; see the notes after them.", "values": {"electron_mass_mₑ": 24, "electron_masses_by_direction_mₑ": {"at 11° from [101]": 20, "along b": 21, "at 5° from [10−1]": 35}, "electron_density_of_states_mass_mₑ": 9.9, "effective_density_of_conduction_states_at_300_K_per_cm3": 7.8e+20, "conduction_bottom_at": "Γ", "distance_to_the_next_conduction_band_eV": 0.0, "hole_mass_mₑ": "over 50", "hole_masses_by_direction_mₑ": {"along b": 26, "at 5° from a": "over 50", "at 5° from the normal to the ab plane": "over 50"}, "hole_density_of_states_mass_mₑ": 22, "effective_density_of_valence_states_at_300_K_per_cm3": 2.6e+21, "valence_top_at": "near k = (0.5, 0.28, 0)", "distance_to_the_next_valence_band_eV": 0.0}, "structure": {"cell": {"a": 8.043, "b": 7.603, "c": 10.55, "beta": 101.12}, "sites": [["C", "2a", -0.0027, 0, 0.2287], ["C", "2a", 0.0153, 0.6609, 0.8343], ["C", "2a", 0.0527, 0.3109, 0.2297], ["C", "2a", 0.08, 0.9896, 0.3561], ["C", "2a", 0.1325, 0.3007, 0.3579], ["C", "2a", 0.1479, 0.1399, 0.4218], ["C", "2a", 0.3069, 0.0676, 0.7452], ["C", "2a", 0.3462, 0.0158, 0.883], ["C", "2a", 0.4, 0.1913, 0.5869], ["C", "2a", 0.4161, 0.6787, 0.1811], ["C", "2a", 0.4595, 0.5455, 0.0819], ["H", "2a", 0.2781, 0.0993, 0.9401], ["H", "2a", 0.2982, 0.65, 0.2131], ["H", "2a", 0.3109, 0.8797, 0.8961], ["H", "2a", 0.4145, 0.8151, 0.1487], ["H", "2a", 0.3943, 0.4219, 0.0913], ["H", "2a", 0.421, 0.5926, -0.0166], ["H", "2a", 0.4743, 0.255, 0.5257], ["B", "2a", 0.503, 0.6334, 0.7243], ["N", "2a", 0.182, 0.0496, 0.6472], ["N", "2a", 0.2436, 0.1284, 0.5481], ["N", "2a", 0.4399, 0.1558, 0.7117], ["F", "2a", 0.0419, 0.4638, 0.1673], ["F", "2a", 0.0678, 0.3566, 0.8343], ["F", "2a", 0.0929, 0.6713, 0.9573], ["F", "2a", 0.1004, 0.8336, 0.4138], ["F", "2a", 0.1978, 0.4452, 0.4186], ["F", "2a", 0.346, 0.5969, 0.7557], ["F", "2a", 0.3709, 0.1309, 0.1637], ["F", "2a", 0.4588, 0.0063, 0.3624], ["F", "2a", 0.5005, 0.7997, 0.6654]], "relaxed_in": "r²SCAN+rVV10", "starting_structure": "a measured one from the Crystallography Open Database"}, "ground_state": {"method": "r²SCAN+rVV10", "program": "dft", "energy_above_hull_meV_per_atom": 293, "magnetic_order": "none"}, "notes_on_the_results": {"notes": ["The valence band comes within 0.02 eV of its top at Γ too.", "Holes, whose edge lies at a point near k = (0.5, 0.28, 0): 26.1 mₑ along b, 140 at 5° from a and 400 at 5° from the normal to the ab plane, with a harmonic mean of 63. Their band comes within 0.02 eV of that edge at Γ, where the gap counts as direct. Their density-of-states mass, with all bands and valleys, is 22.0 mₑ. At the edge's own wavevector, the next band lies 0.05 eV lower. Among the states within 0.1 eV of the edge, that vertical distance falls to zero.", "A check of the slopes at some points suggests that the interpolation makes the holes about 8% too heavy.", "The remaining notes are on the crystal's structure and ground state.", "Its volume ends 5% smaller than in the measured structure from which it began. The calculation leaves out thermal and zero-point expansion."], "on_the_method": {"known_error": "We have no test on crystals of molecules or on bands as narrow as its electrons' and holes', whose masses depend strongly on the functional, and whose real carriers often hop as small polarons."}}, "run_times": {"this_property": ["r²SCAN+rVV10 single point with band energies, 5 runs (62 atoms, 18 k-points): from 7 s (bands at 1 k-point) to 84 s (bands at 320 k-points) on 16 vCPUs (AMD EPYC), summing to 3.5 min.", "BoltzTraP2, band interpolation and Boltzmann transport (62 atoms, 6 bands, 76 irreducible k-points): 3 s on 4 vCPUs (AMD EPYC).", "Together these used 57 vCPU-minutes."]}}